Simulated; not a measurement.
{"film": "amorphous In–Ga oxide (In:Ga = 1:5)", "defect": "one added H", "method": "Plane-wave PAW DFT in VASP 6.6.1, with the potentials In_d, Ga_d_GW, Zn, O and H, at 450 eV, in a periodic amorphous cell of about 72 metal atoms, made self-consistent at the one k-point (¼, ¼, ¼). Each run begins with a rough one in PBEsol, which in a charged cell gives a BRMIX warning, as it starts from neutral atoms. Every run is a single point at a structure that r²SCAN relaxed in our DFT code, in a cell that a learned potential had quenched. A defect's structure is a minimum from a search about one site. It needn't be the lowest there, nor its charge the stable one. The cell has one defect for about 100 O, and a uniform background cancels any charge. Its O are matched to the perfect film's by the least movement, which also names any vacant site, and a distance from the defect is from the nearest of that site and its H. r²SCAN and LAK are meta-GGAs, and HSE06 is a screened hybrid. A hyperfine coupling, as ESR or ENDOR sees it, is between the cell's one unpaired electron and a nucleus, with the atoms at rest, scalar relativity and no spin–orbit coupling. It has an isotropic (Fermi contact) part and a dipolar one, and its principal values include both. The core's polarisation is included for O, and left out for the metals. The nuclear g-factors are 5.586 for ¹H, −0.758 for ¹⁷O, 1.231 for ¹¹⁵In, 1.344 for ⁶⁹Ga and 0.350 for ⁶⁷Zn, from PySCF's table. An atom's spin is that within its own sphere, so the atoms' spins add up to less than one, and H's small sphere holds only about 37% of a neutral H atom's. The spread is the share of the atoms over which the spin lies, by the participation ratio of their spins' sizes. The pattern's standard deviation is that in field of all the ESR lines together, resolved splittings included, from the couplings of all the cell's In, Ga and H, taken as those isotopes, over all directions, at a g of 2 and in a much greater field. It isn't one line's width, and where one nucleus gives most of it, ESR may see separate lines. In, Ga and Zn count as bonded to O within 2.65, 2.35 and 2.5 Å, and to H within 2.45, 2.2 and 2.25, and H to O within 1.3.", "film's_making": "The film is modelled by 8 cubic, periodic and stoichiometric cells of 180 atoms, with no surface and no hydrogen of their own. A learned potential cooled each from a melt, at 10 K/ps from 1,900 to 700 K, at no pressure. r²SCAN relaxed the cells to zero pressure, though a cube keeps a shear stress of about 1 GPa, and aged them: it put a vacancy (neutral, and +2) or a proton at each O, or a hydride beside each metal atom, relaxed, undid that and relaxed again, and kept any form that was over 0.04 eV lower with no O–O or metal–metal bond. A wider search can still find lower ones. A sputtered or ALD film isn't made so, and its structure may differ.", "known_errors": "Such a form is almost never the stable one, and many sites have none. Of about 2,100, 99% lay over the mean of the two neighbouring charges in HSE06, and a neutral H atom by 1.7 to 3.2 eV. In eight small radicals in r²SCAN, each element's largest principal values were on average within 3% of those of PySCF with all electrons. In another, whose spin lies in a p orbital of O, r²SCAN's isotropic part there was 50% too large, and HSE06's 4%. At a Zn with spin in its d shell, the core's term that is left out can exceed the isotropic coupling. In six defects' cells in r²SCAN, four k-points moved the largest isotropic coupling by at most 3%, though in three the gap closed, so a larger cell, which wasn't tried, might not hold the electron so. LAK's and HSE06's values are at r²SCAN's structure, and would differ at their own. No second code has repeated a film.", "lab_check": "Against the largest principal values at ten nuclei, of interstitial Zn in ZnSe, H in CaF₂, muonium in MgO and the radicals ZnH, GaO and InO, HSE06's median miss was 5%, with eight within 30%, which passes our bars of 15% and three quarters. r²SCAN's was 5%, and LAK's 6%. But the only Ga and In among them, in GaO and InO, were 46 and 68% too small in HSE06, 30 and 44% in r²SCAN, and 10 and 12% in LAK. We found no measured coupling of a vacancy, or in a film.", "series": "Hyperfine couplings: added H atoms in amorphous In–Ga oxide (In:Ga = 1:5)", "cell": {"name": "cell 2, site 177", "atoms_with_no_defect": "In12 Ga60 O108", "side_Å": 12.98, "film's_density_g/cm³": 5.5}, "charge": "0", "hydrogen_is": "H on metal", "about_this_form": ["This form is a minimum in r²SCAN, but not in HSE06. Relaxing it in HSE06 in our DFT code led to another structure, with a move of 0.4 Å. All values here, HSE06's included, are at r²SCAN's structure."], "electrons": "one fewer than O²⁻, OH⁻, H⁻ and H₂ need, as with a neutral H atom or a hole on O", "spin's_spread": {"r²SCAN": 0.016, "LAK": 0.017, "HSE06": 0.015}, "atom_with_the_most_spin_in_its_sphere": {"r²SCAN": "H 180", "LAK": "H 180", "HSE06": "H 180"}, "nuclei,_which_are_any_H_and_the_atoms_with_the_most_spin_or_contact_density": [{"nucleus": "¹H of atom 180", "neighbours_(and_how_many_O_each_metal_has)": "Ga at 2.18 Å (4 O); nearest O at 2.31 and 2.44 Å", "spin_in_s,_p_and_d": {"r²SCAN": "0.337 0.001 0.000", "LAK": "0.340 0.001 0.000", "HSE06": "0.345 0.001 0.000"}, "isotropic_coupling_MHz": {"r²SCAN": 1285, "LAK": 1292, "HSE06": 1305}, "principal_values_MHz": {"r²SCAN": [1281, 1283, 1292], "LAK": [1288, 1289, 1299], "HSE06": [1301, 1303, 1312]}}, {"nucleus": "¹⁷O of atom 108", "neighbours_(and_how_many_O_each_metal_has)": "Ga at 1.81 Å (4 O), In at 2.13 Å (5 O), In at 2.13 Å (6 O)", "from_the_defect_Å": 2.44, "in_the_perfect_film": "Ga at 1.79 Å (4 O), In at 2.12 Å (6 O), In at 2.13 Å (5 O)", "moved_from_there_Å": 0.12, "spin_in_s,_p_and_d": {"r²SCAN": "0.004 0.075 0.000", "LAK": "0.004 0.079 0.000", "HSE06": "0.004 0.069 0.000"}, "isotropic_coupling_MHz": {"r²SCAN": -27.7, "HSE06": -25.8}, "principal_values_MHz": {"r²SCAN": [-12.5, -12.9, -57.9], "LAK": [-16.9, -17.2, -61.5], "HSE06": [-11.6, -12.0, -53.7]}}, {"nucleus": "¹⁷O of atom 80", "neighbours_(and_how_many_O_each_metal_has)": "Ga at 1.84 Å (4 O), Ga at 1.92 Å (6 O), In at 2.14 Å (6 O)", "from_the_defect_Å": 2.31, "in_the_perfect_film": "Ga at 1.84 Å (4 O), Ga at 1.91 Å (6 O), In at 2.13 Å (6 O)", "moved_from_there_Å": 0.01, "spin_in_s,_p_and_d": {"r²SCAN": "0.004 0.049 0.000", "LAK": "0.004 0.053 0.000", "HSE06": "0.004 0.041 0.000"}, "isotropic_coupling_MHz": {"r²SCAN": -31.0, "LAK": -35.5, "HSE06": -28.1}, "principal_values_MHz": {"r²SCAN": [-21.0, -21.0, -50.9], "LAK": [-25.1, -25.1, -56.3], "HSE06": [-19.5, -19.5, -45.2]}}, {"nucleus": "⁶⁹Ga of atom 56", "neighbours": "O at 1.80, 1.83, 1.89 and 1.93 Å; nearest metal Ga at 3.06 Å", "from_the_defect_Å": 4.47, "in_the_perfect_film": "O at 1.80, 1.84, 1.89 and 1.94 Å; nearest metal Ga at 3.06 Å", "moved_from_there_Å": 0.02, "spin_in_s,_p_and_d": {"r²SCAN": "0.001 0.003 0.001", "LAK": "0.001 0.003 0.001", "HSE06": "0.001 0.003 0.001"}, "isotropic_coupling_MHz": {"r²SCAN": 16.7, "LAK": 16.2, "HSE06": 13.9}, "principal_values_MHz": {"r²SCAN": [14.2, 14.5, 21.5], "LAK": [13.5, 13.8, 21.2], "HSE06": [11.7, 11.9, 18.2]}}, {"nucleus": "¹¹⁵In of atom 10", "neighbours": "O at 2.13, 2.13, 2.14, 2.20, 2.23 and 2.27 Å; nearest metal Ga at 2.99 Å", "from_the_defect_Å": 2.83, "in_the_perfect_film": "O at 2.12, 2.13, 2.14, 2.20, 2.23 and 2.26 Å; nearest metal Ga at 2.98 Å", "moved_from_there_Å": 0.02, "spin_in_s,_p_and_d": {"r²SCAN": "-0.002 -0.002 0.000", "LAK": "-0.002 -0.003 0.000", "HSE06": "-0.002 -0.002 0.000"}, "isotropic_coupling_MHz": {"r²SCAN": -54.2, "LAK": -52.4, "HSE06": -52.1}, "principal_values_MHz": {"r²SCAN": [-53.1, -53.3, -56.0], "LAK": [-51.2, -51.5, -54.6], "HSE06": [-51.1, -51.3, -53.8]}}, {"nucleus": "¹¹⁵In of atom 4", "neighbours": "O at 2.10, 2.10, 2.15, 2.24, 2.25 and 2.32 Å; nearest metal Ga at 2.92 Å", "from_the_defect_Å": 4.6, "in_the_perfect_film": "O at 2.10, 2.10, 2.15, 2.24, 2.25 and 2.32 Å; nearest metal Ga at 2.92 Å", "moved_from_there_Å": 0.0, "spin_in_s,_p_and_d": {"r²SCAN": "0.001 0.002 0.001", "LAK": "0.001 0.002 0.001", "HSE06": "0.001 0.001 0.001"}, "isotropic_coupling_MHz": {"r²SCAN": 38.0, "LAK": 36.9, "HSE06": 29.1}, "principal_values_MHz": {"r²SCAN": [35.7, 35.9, 42.4], "LAK": [34.3, 34.6, 41.8], "HSE06": [27.1, 27.2, 33.0]}}, {"nucleus": "⁶⁹Ga of atom 13", "neighbours": "O at 1.81, 1.86, 1.86 and 1.90 Å; H at 2.18 Å; nearest metal Ga at 2.93 Å", "from_the_defect_Å": 2.18, "in_the_perfect_film": "O at 1.79, 1.85, 1.85 and 1.89 Å; nearest metal Ga at 2.93 Å", "moved_from_there_Å": 0.06, "spin_in_s,_p_and_d": {"r²SCAN": "-0.007 -0.003 0.012", "LAK": "-0.008 -0.005 0.011", "HSE06": "-0.007 -0.002 0.012"}, "isotropic_coupling_MHz": {"r²SCAN": -141, "LAK": -147, "HSE06": -134}, "principal_values_MHz": {"r²SCAN": [-132, -144, -149], "LAK": [-138, -150, -154], "HSE06": [-123, -137, -142]}}], "ESR_pattern's_standard_deviation_mT": {"whole": {"r²SCAN": 24.7, "LAK": 24.8, "HSE06": 24.7}, "without_the_nucleus_that_adds_most": {"r²SCAN": 9.0, "LAK": 9.1, "HSE06": 8.3}}, "run_times": ["r²SCAN single point with spin, and hyperfine couplings, in VASP (181 atoms): 1,944 s on 16 vCPUs (AMD EPYC).", "LAK single point with spin, and hyperfine couplings, in VASP (181 atoms): 1,340 s on 16 vCPUs (Intel Xeon).", "HSE06 single point with spin, and hyperfine couplings, in VASP (181 atoms): 2,725 s on 32 vCPUs (Intel Xeon)."]}